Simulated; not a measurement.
{"formula": "Bi2S3", "space_group": "Pnma", "property": "relaxed structure and ground state", "method": {"name": "B3LYP", "program": "dft", "in_general": "The crystal is relaxed with density functional theory in a plane-wave PAW code, using B3LYP, a hybrid functional that was fitted to molecules, with a fifth of exact exchange, with spin. DFT starts from a learned potential's guess (PET-MAD or PET-OMat) where that lies near the starting structure, and from the starting structure too where the guess goes far. A few collinear magnetic orders are tried wherever a moment survives, and the relaxation keeps the starting symmetry unless such an order lowers it. All this is at 0 K, for perfectly ordered crystals, without zero-point energy, spin–orbit coupling, a Hubbard U or long-range dispersion forces. Here r²SCAN relaxes each crystal first and searches its magnetic orders. B3LYP then relaxes it again on a coarser k-mesh, and its energy is corrected to the usual mesh by the change that r²SCAN shows between the two. In HSE06, where we tested it, that leaves an error of about 2 meV per atom in an insulator, and up to 20 in a metal. Where both functionals give a crystal no moments and a gap of over 0.15 eV, and r²SCAN shows that the coarser mesh displaces its structure, that is corrected in the same way.", "caveats": ["Spin–orbit coupling, which is left out, may narrow this gap. In our tests on 266 insulators with bismuth, pooled over methods from PBE and r²SCAN to hybrids and G₀W₀, it took 0.45 eV off the gap in the median, and up to 1.7."]}, "structure": {"cell": {"a": 12.806, "b": 4.053, "c": 11.457}, "sites": [["Bi", "4c", 0.0343, 0.25, 0.1694], ["Bi", "4c", 0.3608, 0.25, 0.9656], ["S", "4c", 0.0435, 0.25, 0.6283], ["S", "4c", 0.197, 0.25, 0.3148], ["S", "4c", 0.3797, 0.25, 0.5532]], "relaxed_in": "B3LYP", "starting_structure": "a measured one from the Crystallography Open Database", "before_relaxation": {"space_group": "Pnma", "cell": {"a": 11.354, "b": 3.991, "c": 11.188}, "sites": [["Bi", "4c", 0.0167, 0.25, 0.1744], ["Bi", "4c", 0.3408, 0.25, 0.9659], ["S", "4c", 0.0492, 0.25, 0.6287], ["S", "4c", 0.2171, 0.25, 0.308], ["S", "4c", 0.3752, 0.25, 0.5575]]}}, "values": {"volume_Å3_per_atom": 29.74, "density_g_per_cm3": 5.74, "formation_energy_eV_per_atom": -0.34, "band_gap_eV": 2.46, "least_direct_gap_eV": 2.49, "magnetic_order": "none"}, "measured": ["Measured at an unlisted temperature: a = 11.354 Å, b = 3.991 Å and c = 11.188 Å (Kyono and Kimata, American Mineralogist 89, 932, 2004; COD 9003474). The relaxed volume is 17.3% larger. In the measured cell, the relaxed fractional coordinates put every atom within 0.25 Å of its measured place."], "notes_on_the_results": {"notes": ["Relaxed Bi₂S₃: space group Pnma, 20 atoms in the primitive cell, 29.74 Å³ per atom, 5.74 g/cm³", "Neighbours: Bi1 has 6 S (3 at 2.66 to 2.67 and 3 at 3.23 to 3.24 Å) [BiS₃ trigonal pyramid]. Bi2 has 5 S (1 at 2.58, 2 at 2.76 and 2 at 3.01 Å). S1 has 5 Bi (1 at 2.58, 2 at 3.01 and 2 at 3.24 Å). S2 has 3 Bi (1 at 2.67 and 2 at 2.76 Å). S3 has 3 Bi (2 at 2.66 and 1 at 3.23 Å, the nearest two 99° apart).", "The strongest bonds, judged by their lengths, form chains, and the shortest contact between those is Bi–S at 3.23 Å.", "Formation energy: −0.340 eV per atom, from rhombohedral Bi (space group R-3m) and orthorhombic S₈ (space group Fddd).", "Magnetism: no moments.", "r²SCAN had relaxed the crystal to 26.06 Å³ per atom.", "Band gap (B3LYP): 2.46 eV, indirect, from a point near k = (0, 0, 0.22) to a point near k = (0, 0, 0.39). At their nearest, the two edges' k-points lie 0.09 Å⁻¹ apart. The least direct gap is 2.49 eV, at a point near k = (0, 0, 0.3). Spin–orbit coupling, which is left out, may narrow this gap. In our tests on 266 insulators with bismuth, pooled over methods from PBE and r²SCAN to hybrids and G₀W₀, it took 0.45 eV off the gap in the median, and up to 1.7. On this structure r²SCAN's gap is 1.70 eV, and its least direct gap is 1.73 eV. Here k is in the reciprocal axes of the conventional cell."]}, "run_times": {"this_calculation": ["r²SCAN single point, 2 runs (20 atoms): 15 s (12 k-points) and 64 s (20 k-points, spin-polarised) on 4 vCPUs (Intel Xeon).", "r²SCAN single point (20 atoms, 84 k-points): 8 s on 16 vCPUs (Intel Xeon).", "r²SCAN relaxation, 2 runs (20 atoms): 22 s (84 k-points, 2 steps) and 40 s (20 k-points, 8 steps) on 16 vCPUs (Intel Xeon).", "B3LYP relaxation, 2 runs (20 atoms, 12 k-points): 12 min (2 steps) and 16 min (9 steps) on 16 vCPUs (Intel Xeon).", "r²SCAN single point with band energies, 2 runs (20 atoms, 20 k-points): 9 s (bands at 23 k-points) and 13 s (bands at 43 k-points) on 16 vCPUs (Intel Xeon).", "r²SCAN single point with band energies (20 atoms, 20 k-points, bands at 14 k-points): 39 s on 4 vCPUs (Intel Xeon).", "B3LYP single point with band energies (20 atoms, 24 k-points, bands at 6 k-points): 5.7 min on 32 vCPUs (AMD EPYC).", "Together these used 11 vCPU-hours."]}}